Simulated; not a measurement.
{"title": "Later ligand exchange, on amorphous InGaZnO₄ with 6.9 OH per nm²: first MgCp₂ binds at O–H and loses Cp as CpH; and in this step the grafted group loses Cp as CpH to another O–H", "sort": "later ligand exchange", "process": "Steps of this sort occur in a precursor's half-cycle of atomic layer deposition. These molecules and this surface are one of many combinations that were calculated for comparison, and need not be a working process.", "equation": "O–H* + O–Mg(C₅H₅)* → (O)₂Mg* + CpH", "notation": "A star marks what is bound to the surface. The atoms before a grafted atom count the surface's hydrogens that its ligands have taken, and it may be bonded to more. Cp is cyclopentadienyl.", "surface": "amorphous InGaZnO₄ with 6.9 OH per nm², carrying the product of O–H* + MgCp₂ → O–Mg(C₅H₅)* + CpH. Its Mg atom is bonded to one O and one OH of the face's own", "molecules": ["MgCp₂, bis(cyclopentadienyl)magnesium", "CpH, cyclopentadiene"], "series": [{"series": "on several surfaces: first MgCp₂ binds at X–H and loses Cp as CpH; and in this step the grafted group loses Cp as CpH to another X–H", "what_changes": "the surface", "here": "amorphous InGaZnO₄ with 6.9 OH per nm²"}, {"series": "on amorphous InGaZnO₄ with 6.9 OH per nm²: first M(C₅H₅)₂ binds at O–H and loses Cp as CpH; and in this step the grafted group loses Cp as CpH to another O–H", "what_changes": "the central atom M", "here": "Mg"}, {"series": "on amorphous InGaZnO₄ with 6.9 OH per nm²: MgCp₂ loses one Cp after another, the first as it arrives from the gas", "what_changes": "the number of ligands already lost", "here": 1}], "method": {"slab": "The slab was cut from a glass that the learned potential PET-MAD-S 1.6 quenched from the melt, and that r²SCAN+rVV10 relaxed to zero stress. Its lower part is held, and carries three split water molecules. That potential placed the water, and annealed the slab, and r²SCAN+rVV10 then chose among several forms. This is one patch of 1.2 nm² of one glass, whose sites differ from each other and from other patches'. For this record DFT relaxed all but the 49 held atoms of the slab's 115 (Ga₁₂In₁₂MgZn₁₂C₅H₁₈O₅₅), in a periodic cell of 10.83 by 10.76 Å at 88° (1.16 nm²) that is 27.5 Å high.", "dft": "Plane-wave PAW DFT in our DFT code, with a cutoff of 540 eV (around which the plane waves fade out), the Γ point alone, Gaussian smearing of 0.01 eV and a dipole correction. Each gas is one molecule in a box, at the same cutoff. Structures were converged on r²SCAN+rVV10's own forces, to 0.03 eV/Å unless a doubt says otherwise, by our optimiser, in which a learned potential only chooses the next point. Each energy is then a single point with a search for lower electronic states, magnetic ones included. The values in HSE06-D3(BJ), rev-vdW-DF2 and RPBE are such single points on r²SCAN+rVV10's structures, and not those methods' own minima or saddles. RPBE has no dispersion term, so can put a state that dispersion binds, as it does a large adsorbed molecule, far too high.", "search": "Paths were searched with the potential PET-MAD (PET-MAD-S 1.6, learned from r²SCAN without spin), with D3(BJ) added. From 18 choices of reacting atoms it relaxed 224 poses with the bonds half made, tried to climb from 32 of them to saddles, and drove the bonds from 20 other starts, and found 29 paths, repeats included. The choices were of these sorts: at an OH bonded to one In and one Mg, with that group's own hydrogen; at an OH bonded to one Ga and one In, with that group's own hydrogen; at an OH bonded to one Ga, with that group's own hydrogen; at an OH bonded to two Zn, with that group's own hydrogen; at an OH bonded to two Zn, with the proton of a neighbour, an OH bonded to one Ga; at an OH bonded to one Ga, with the proton of a neighbour, an OH bonded to two Zn; at an OH bonded to one In and one Mg, with the proton of a neighbour, an OH bonded to one Ga and one In; at an OH bonded to one Ga, with the proton of a neighbour, an OH bonded to one Ga. A second learned potential made 187 further searches for saddles. 6 of the lowest paths were then tried in DFT. The record gives one that runs downhill from the gas if there is one, and otherwise the lowest, preferring those without side reactions. Each saddle has a negative curvature in DFT, and was followed down on both sides. A lower path, or another reaction altogether, may exist.", "zero_point_terms": "They are harmonic, from the vibrations of 14 atoms at and around the reacting bonds, with all the others held. Each is for r²SCAN+rVV10's own states, and needn't suit a method whose value is between others.", "warnings": "The optimiser's points go through the program's interface for dynamics, which can warn of a trajectory's energy whenever the search jumps to an unrelated structure. A real change of electronic state at a given structure shows against its single point, and is then listed as a doubt."}, "known_errors": ["This sort of step missed our check against measurements. Against 4 measured apparent activation energies, of silanes with silica's OH and of water with Al–CH₃, with zero-point terms added, r²SCAN+rVV10 was off by 0.27 eV on average (31% of their mean size), and too low in 2. On the same structures the error was 0.26 eV (30%) in HSE06-D3(BJ), 0.28 eV (33%) in rev-vdW-DF2, 0.48 eV (56%) in RPBE. Of 5 differences over 0.3 eV between those cases, r²SCAN+rVV10 had the right sign in 3, and was off by 0.45 eV (55%) on average. One reference was measured in supercritical CO₂, and one is our slope through two measured rates. No barrier of a metal precursor, or on a nitride, was checked. As a rough test of energies, one molecule's ligand exchanges in r²SCAN+rVV10 released this share of a whole cycle's measured heat, which includes the film's condensation: 72% for Al₂O₃.", "In 97 random steps of this kind, searched with one potential, a second search with twice the tries found a path more than 0.1 eV lower, or one with no barrier, in 16, where barriers averaged 0.9 eV. Three slower ones hadn't ended, and neither search can find a mechanism that wasn't among its routes.", "On our structures, mostly of non-metals, VASP's single points repeated 133 of r²SCAN+rVV10's barriers to 0.008 eV on average (1% of their mean size), and 159 reaction energies to 0.012 eV (1%). A finer k-mesh moved such values by under 0.01 eV on average (under 1%), and by 0.17 eV at most.", "Energies are electronic ones, extrapolated to no smearing, with no zero-point, thermal or entropy terms and no spin–orbit coupling. They hold for this slab and coverage, and the slab's size wasn't varied for this case."], "doubts": ["Some of these results are doubtful; see the notes after them."], "reacting_bonds": {"site_and_mechanism": "at an OH bonded to one Ga, with that group's own hydrogen", "bonds_to_form": ["H98–C106", "Mg105–O97"], "bonds_to_break": ["O97–H98"], "bonds_free_to_break_or_stay": ["Mg105–C106", "Mg105–C107", "Mg105–C108", "Mg105–C109", "Mg105–C110"]}, "outcome": "Two saddles were found on the path. The path's largest rise is from the surface before the step to the products apart.", "values": [{"quantity": "barrier", "definition": "The energy of saddle 2 less that of the surface before the step. It's the path's largest rise from a minimum to a later saddle.", "eV": {"r²SCAN+rVV10": 0.65, "HSE06-D3(BJ)": 0.78, "rev-vdW-DF2": 0.46, "RPBE": 0.61}, "agreement": "The slab's 3 methods with dispersion span 0.32 eV, or 49% of r²SCAN+rVV10's value.", "zero_point_term_to_add_eV": {"r²SCAN+rVV10": -0.12}}, {"quantity": "reverse barrier", "definition": "The energy of saddle 2 less that of the path's end. It's the largest such rise on the way back from the path's end.", "eV": {"r²SCAN+rVV10": 0.32, "HSE06-D3(BJ)": 0.37, "rev-vdW-DF2": 0.33, "RPBE": 0.35}, "agreement": "The slab's 3 methods with dispersion span 0.05 eV, or 16% of r²SCAN+rVV10's value.", "zero_point_term_to_add_eV": {"r²SCAN+rVV10": -0.12}}, {"quantity": "largest rise", "definition": "Each method's own largest rise from one state to a later one, between the reactants and the products, among the states that it calculated. In r²SCAN+rVV10 it's from the surface before the step to the products apart.", "eV": {"r²SCAN+rVV10": 1.19, "HSE06-D3(BJ)": 1.29, "rev-vdW-DF2": 0.87, "RPBE": 0.66}, "agreement": "The slab's 3 methods with dispersion span 0.42 eV, or 35% of r²SCAN+rVV10's value.", "zero_point_term_to_add_eV": {"r²SCAN+rVV10": -0.04}}, {"quantity": "reaction energy", "definition": "The energy of the products apart less that of the surface before the step. It's negative where the step releases energy. The surface after was relaxed from this path's end, and may not be in its lowest form.", "eV": {"r²SCAN+rVV10": 1.19, "HSE06-D3(BJ)": 1.29, "rev-vdW-DF2": 0.87, "RPBE": 0.38}, "agreement": "The slab's 3 methods with dispersion agree on the sign, and span 0.42 eV, or 35% of r²SCAN+rVV10's value. RPBE, without dispersion, has the same sign as r²SCAN+rVV10.", "zero_point_term_to_add_eV": {"r²SCAN+rVV10": -0.04}}, {"quantity": "reaction energy to the lowest product found", "definition": "The same equation's energy, to the lowest product of a separate search over sites and conformers, which a learned potential proposed and DFT relaxed. No path to that product was calculated. This case's series take this value. Its route or site, before it relaxed: at an OH bonded to one Ga, with the proton of a neighbour, an OH bonded to one Ga. In it O66 is bonded to Ga81 and Ga70; O97 is bonded to H98, Ga83 and Mg105; Mg105 is bonded to O100, O97, O76, O54 and O61. The surface has also rebuilt (O56–In59, Ga57–O79 and Zn62–O68 formed, and O54–In59, O56–Ga70, Zn62–O80 and In64–O74 parted), which the value includes.", "eV": {"r²SCAN+rVV10": 0.65, "HSE06-D3(BJ)": 0.83, "rev-vdW-DF2": 0.25, "RPBE": 0.02}, "agreement": "The slab's 3 methods with dispersion agree on the sign, and span 0.58 eV, or 89% of r²SCAN+rVV10's value."}, {"quantity": "reaction energy before anything leaves", "definition": "The energy of the path's end less that of the surface before the step.", "eV": {"r²SCAN+rVV10": 0.33, "HSE06-D3(BJ)": 0.41, "rev-vdW-DF2": 0.13, "RPBE": 0.26}, "agreement": "The slab's 3 methods with dispersion agree on the sign, and span 0.28 eV, or 85% of r²SCAN+rVV10's value. RPBE, without dispersion, has the same sign as r²SCAN+rVV10.", "zero_point_term_to_add_eV": {"r²SCAN+rVV10": 0.01}}, {"quantity": "desorption energy of what leaves", "definition": "The energy of the products apart less that of the path's end. It includes the surface's relaxation afterwards, and no barrier to it was searched for.", "eV": {"r²SCAN+rVV10": 0.86, "HSE06-D3(BJ)": 0.88, "rev-vdW-DF2": 0.74, "RPBE": 0.12}, "agreement": "The slab's 3 methods with dispersion agree on the sign, and span 0.14 eV, or 16% of r²SCAN+rVV10's value. RPBE, without dispersion, has the same sign as r²SCAN+rVV10.", "zero_point_term_to_add_eV": {"r²SCAN+rVV10": -0.05}}], "rate_constants": {"about": "log₁₀ of rates in s⁻¹ over one saddle at one site, by harmonic transition-state theory. Each takes its method's energies, and r²SCAN+rVV10's quantum vibrations of the atoms that the zero-point terms cover, with those under 50 cm⁻¹ raised to that. The spread is that of the methods with dispersion. It isn't the whole error, since tunnelling, other paths, anharmonic motion and the other atoms' entropy are left out. None is given where a barrier is too low for the theory, or from a molecule that the method binds by under 3kT. They haven't been checked against measurements, and aren't rates of growth or etching.", "tables": [{"of": "From the surface before the step over saddle 2. The products lie above this saddle, so the whole step can be far slower.", "rates": [{"celsius": 100, "log10_per_second": {"r²SCAN+rVV10": 5.3, "HSE06-D3(BJ)": 3.6, "rev-vdW-DF2": 7.9, "RPBE": 5.8}, "spread_in_decades": 4.3}, {"celsius": 200, "log10_per_second": {"r²SCAN+rVV10": 6.8, "HSE06-D3(BJ)": 5.4, "rev-vdW-DF2": 8.8, "RPBE": 7.2}, "spread_in_decades": 3.4}, {"celsius": 300, "log10_per_second": {"r²SCAN+rVV10": 7.8, "HSE06-D3(BJ)": 6.7, "rev-vdW-DF2": 9.5, "RPBE": 8.1}, "spread_in_decades": 2.8}, {"celsius": 400, "log10_per_second": {"r²SCAN+rVV10": 8.5, "HSE06-D3(BJ)": 7.5, "rev-vdW-DF2": 9.9, "RPBE": 8.8}, "spread_in_decades": 2.4}]}, {"of": "Backwards from the path's end over saddle 2. The molecule can desorb instead, so this doesn't rank gases by how readily they react.", "rates": [{"celsius": 100, "log10_per_second": {"r²SCAN+rVV10": 9.8, "HSE06-D3(BJ)": 9.1, "rev-vdW-DF2": 9.7, "RPBE": null}, "spread_in_decades": 0.7}, {"celsius": 200, "log10_per_second": {"r²SCAN+rVV10": 10.4, "HSE06-D3(BJ)": 9.8, "rev-vdW-DF2": 10.3, "RPBE": null}, "spread_in_decades": 0.6}, {"celsius": 300, "log10_per_second": {"r²SCAN+rVV10": 10.8, "HSE06-D3(BJ)": 10.3, "rev-vdW-DF2": 10.7, "RPBE": null}, "spread_in_decades": 0.5}, {"celsius": 400, "log10_per_second": {"r²SCAN+rVV10": 11.1, "HSE06-D3(BJ)": 10.7, "rev-vdW-DF2": 11.0, "RPBE": null}, "spread_in_decades": 0.4}]}]}, "notes": ["Where two minima follow each other on the path, the saddle between them wasn't located. They can differ in conformation or in bonding."], "states": {"about": "All of these are r²SCAN+rVV10's, unless a key names another method. An atom's number is its place in the cell, and a bonded neighbour is any atom within about 1.3 times the sum of the covalent radii, which at a saddle can be a mere contact. Energies count from the surface before the step, with any arriving gas far away. An imaginary wavenumber is from DFT's curvature along a direction that the optimiser's model gave, so its size is a lower limit. A slab's gap and edges are those of the whole thin slab at its k-points, surface states and underside included, so they aren't the material's own. Where a molecule has no bound empty level, its LUMO is a state of its box. The dipole is the whole cell's, and is positive where its positive end is on top.", "in_order": [{"state": "the surface before the step", "is": "a minimum", "energy_eV": 0.0, "lengths_Å": {"H98–C106": 2.59, "Mg105–O97": 4.28, "O97–H98": 0.96, "Mg105–C106": 2.35, "Mg105–C107": 2.32, "Mg105–C108": 2.33, "Mg105–C109": 2.36, "Mg105–C110": 2.37}, "bonded_neighbours_Å": {"O97": "H98 0.96, Ga83 1.82", "H98": "O97 0.96", "Mg105": "O76 1.94, O100 1.95, C107 2.32, C108 2.33, C106 2.35, C109 2.36, C110 2.37", "C106": "H111 1.08, C107 1.42, C110 1.42, Mg105 2.35", "C107": "H112 1.08, C108 1.42, C106 1.42, Mg105 2.32", "C108": "H113 1.08, C107 1.42, C109 1.42, Mg105 2.33", "C109": "H114 1.08, C110 1.42, C108 1.42, Mg105 2.36", "C110": "H115 1.08, C109 1.42, C106 1.42, Mg105 2.37"}, "bader_charges_e": {"O97": -1.25, "H98": 0.57, "Mg105": 1.74, "C106": -0.23, "C107": -0.17, "C108": -0.2, "C109": -0.18, "C110": -0.21}, "gap_eV": {"r²SCAN+rVV10": 1.48, "HSE06-D3(BJ)": 2.21}, "band_edges_from_the_vacuum_eV": {"r²SCAN+rVV10": {"highest_filled": -5.65, "lowest_empty": -4.17}, "HSE06-D3(BJ)": {"highest_filled": -6.08, "lowest_empty": -3.87}}, "dipole_e_Å": -0.5}, {"state": "the path's start", "is": "a minimum", "energy_eV": 0.0, "lengths_Å": {"H98–C106": 2.47, "Mg105–O97": 4.31, "O97–H98": 0.96, "Mg105–C106": 2.37, "Mg105–C107": 2.35, "Mg105–C108": 2.32, "Mg105–C109": 2.33, "Mg105–C110": 2.36}}, {"state": "saddle 1", "is": "a saddle", "energy_eV": 0.16, "lengths_Å": {"H98–C106": 2.24, "Mg105–O97": 2.68, "O97–H98": 0.97, "Mg105–C106": 2.45, "Mg105–C107": 2.41, "Mg105–C108": 2.36, "Mg105–C109": 2.36, "Mg105–C110": 2.42}, "angles_deg": {"O97–H98–C106": 142, "Mg105–C106–H98": 68, "H98–O97–Mg105": 76, "C106–Mg105–O97": 73, "C107–Mg105–O97": 76, "C108–Mg105–O97": 109, "C109–Mg105–O97": 129, "C110–Mg105–O97": 104}, "imaginary_wavenumber_per_cm": 32, "bonded_neighbours_Å": {"O97": "H98 0.97, Ga83 1.86", "H98": "O97 0.97", "Mg105": "O100 1.98, O76 2.00, C109 2.36, C108 2.36, C107 2.41, C110 2.42, C106 2.45", "C106": "H111 1.08, C110 1.41, C107 1.42, Mg105 2.45", "C107": "H112 1.08, C108 1.41, C106 1.42, Mg105 2.41", "C108": "H113 1.08, C107 1.41, C109 1.42, Mg105 2.36", "C109": "H114 1.08, C110 1.41, C108 1.42, Mg105 2.36", "C110": "H115 1.08, C109 1.41, C106 1.41, Mg105 2.42"}, "bader_charges_e": {"O97": -1.3, "H98": 0.57, "Mg105": 1.75, "C106": -0.21, "C107": -0.2, "C108": -0.18, "C109": -0.18, "C110": -0.17}, "gap_eV": {"r²SCAN+rVV10": 1.15, "HSE06-D3(BJ)": 1.89}, "dipole_e_Å": -0.61}, {"state": "intermediate 1", "is": "a minimum", "energy_eV": 0.15, "lengths_Å": {"H98–C106": 2.18, "Mg105–O97": 2.31, "O97–H98": 0.97, "Mg105–C106": 2.54, "Mg105–C107": 2.49, "Mg105–C108": 2.39, "Mg105–C109": 2.36, "Mg105–C110": 2.46}}, {"state": "intermediate 2", "is": "a minimum", "energy_eV": 0.05, "lengths_Å": {"H98–C106": 2.12, "Mg105–O97": 2.12, "O97–H98": 0.99, "Mg105–C106": 3.41, "Mg105–C107": 3.1, "Mg105–C108": 2.41, "Mg105–C109": 2.32, "Mg105–C110": 2.99}}, {"state": "saddle 2", "is": "a saddle", "energy_eV": 0.65, "lengths_Å": {"H98–C106": 1.29, "Mg105–O97": 1.98, "O97–H98": 1.42, "Mg105–C106": 3.05, "Mg105–C107": 3.13, "Mg105–C108": 2.73, "Mg105–C109": 2.42, "Mg105–C110": 2.7}, "angles_deg": {"O97–H98–C106": 166, "Mg105–C106–H98": 47, "H98–O97–Mg105": 86, "C106–Mg105–O97": 60, "C107–Mg105–O97": 73, "C108–Mg105–O97": 99, "C109–Mg105–O97": 108, "C110–Mg105–O97": 81}, "imaginary_wavenumber_per_cm": 714, "bonded_neighbours_Å": {"O97": "Ga83 1.82, Mg105 1.98", "H98": "C106 1.29", "Mg105": "O97 1.98, O100 1.99, O76 2.01, C109 2.42, C110 2.70", "C106": "H111 1.09, H98 1.29, C110 1.46, C107 1.46", "C107": "H112 1.08, C108 1.37, C106 1.46", "C108": "H113 1.08, C107 1.37, C109 1.44", "C109": "H114 1.08, C110 1.38, C108 1.44, Mg105 2.42", "C110": "H115 1.08, C109 1.38, C106 1.46, Mg105 2.70"}, "bader_charges_e": {"O97": -1.38, "H98": 0.35, "Mg105": 1.75, "C106": -0.18, "C107": -0.07, "C108": -0.11, "C109": -0.19, "C110": -0.1}, "gap_eV": {"r²SCAN+rVV10": 1.56, "HSE06-D3(BJ)": 2.32}, "dipole_e_Å": -0.42}, {"state": "the path's end", "is": "a minimum", "energy_eV": 0.33, "lengths_Å": {"H98–C106": 1.1, "Mg105–O97": 1.9, "O97–H98": 2.65, "Mg105–C106": 3.41, "Mg105–C107": 3.58, "Mg105–C108": 3.14, "Mg105–C109": 2.53, "Mg105–C110": 2.69}, "bonded_neighbours_Å": {"O97": "Ga83 1.79, Mg105 1.90", "H98": "C106 1.10", "Mg105": "O97 1.90, O100 1.99, O76 2.02, C109 2.53, C110 2.69", "C106": "H98 1.10, H111 1.10, C110 1.50, C107 1.50", "C107": "H112 1.08, C108 1.35, C106 1.50", "C108": "H113 1.08, C107 1.35, C109 1.46", "C109": "H114 1.08, C110 1.36, C108 1.46, Mg105 2.53", "C110": "H115 1.08, C109 1.36, C106 1.50, Mg105 2.69"}, "bader_charges_e": {"O97": -1.45, "H98": 0.06, "Mg105": 1.75, "C106": 0.0, "C107": -0.07, "C108": -0.05, "C109": -0.14, "C110": -0.1}, "gap_eV": {"r²SCAN+rVV10": 2.05, "HSE06-D3(BJ)": 2.93}, "dipole_e_Å": -0.16}, {"state": "the surface after the step", "is": "a minimum", "lengths_Å": {"Mg105–O97": 1.87}, "bonded_neighbours_Å": {"O97": "Ga83 1.79, Mg105 1.87", "Mg105": "O97 1.87, O100 1.98, O76 1.99"}, "bader_charges_e": {"O97": -1.46, "Mg105": 1.75}, "gap_eV": {"r²SCAN+rVV10": 2.16, "HSE06-D3(BJ)": 3.26}, "band_edges_from_the_vacuum_eV": {"r²SCAN+rVV10": {"highest_filled": -6.22, "lowest_empty": -4.06}, "HSE06-D3(BJ)": {"highest_filled": -7.01, "lowest_empty": -3.75}}, "dipole_e_Å": -0.41}, {"state": "the leaving gas", "is": "a molecule of C₅H₆", "lengths_Å": {"H98–C106": 1.1}, "bonded_neighbours_Å": {"H98": "C106 1.10", "C106": "H111 1.10, H98 1.10, C107 1.50, C110 1.50", "C107": "H112 1.08, C108 1.35, C106 1.50", "C108": "H113 1.08, C107 1.35, C109 1.46", "C109": "H114 1.08, C110 1.35, C108 1.46", "C110": "H115 1.08, C109 1.35, C106 1.50"}, "bader_charges_e": {"H98": 0.03, "C106": 0.02, "C107": -0.05, "C108": -0.04, "C109": -0.04, "C110": -0.05}, "homo_lumo_gap_eV": {"r²SCAN+rVV10": 4.15, "HSE06-D3(BJ)": 5.0}}]}, "structures": {"about": "Positions in Å of the reacting groups and the atoms that hold them, with the vacuum along +z. The slab is periodic in its plane, so two bonded atoms may be printed a cell apart. The minima and saddles are r²SCAN+rVV10's.", "the path's start": "O76 4.14 14.06 16.36; Ga83 6.89 9.20 15.55; O97 5.71 9.10 16.93; H98 5.75 9.88 17.50; O100 2.69 12.52 17.95; Mg105 4.55 13.11 18.01; C106 5.90 11.62 19.25; C107 6.69 12.20 18.23; C108 6.77 13.59 18.48; C109 6.02 13.87 19.64; C110 5.48 12.65 20.12; H111 5.67 10.57 19.39; H112 7.15 11.69 17.39; H113 7.27 14.33 17.87; H114 5.90 14.85 20.09; H115 4.87 12.53 21.01", "saddle 1": "O76 4.21 13.76 16.37; Ga83 6.87 9.33 15.63; O97 5.45 9.93 16.66; H98 5.68 9.89 17.60; O100 2.68 11.93 17.54; Mg105 4.62 12.28 17.65; C106 5.90 11.18 19.42; C107 6.80 11.97 18.64; C108 6.42 13.32 18.78; C109 5.30 13.38 19.63; C110 4.98 12.06 20.03; H111 5.97 10.12 19.60; H112 7.62 11.60 18.04; H113 6.90 14.17 18.30; H114 4.77 14.27 19.93; H115 4.18 11.77 20.70", "saddle 2": "O76 4.21 13.62 16.34; Ga83 6.84 9.39 15.66; O97 5.53 10.14 16.68; H98 6.24 10.32 17.90; O100 2.61 11.81 17.46; Mg105 4.58 11.82 17.13; C106 6.77 10.77 18.98; C107 7.41 11.97 18.46; C108 6.55 13.03 18.59; C109 5.38 12.57 19.30; C110 5.53 11.23 19.59; H111 7.33 9.92 19.38; H112 8.37 12.01 17.95; H113 6.71 14.03 18.22; H114 4.53 13.18 19.57; H115 4.82 10.59 20.11", "the path's end": "O76 4.21 13.61 16.34; Ga83 6.77 9.40 15.68; O97 5.34 10.09 16.52; H98 7.13 10.20 18.48; O100 2.60 11.87 17.54; Mg105 4.51 11.73 16.99; C106 7.10 11.09 19.12; C107 7.71 12.30 18.50; C108 6.80 13.30 18.46; C109 5.55 12.81 19.04; C110 5.69 11.52 19.41; H111 7.60 10.81 20.06; H112 8.74 12.37 18.16; H113 6.96 14.30 18.08; H114 4.66 13.42 19.15; H115 4.95 10.89 19.88"}, "notes_on_the_results": {"doubts": ["The step draws O76 and O97, which are to hold Mg105, from 5.2 to 3.8 Å apart. Its energies include any strain of that, and may be far lower at a closer pair.", "This path's product lies 0.5 eV above the lowest that was found in r²SCAN+rVV10, so the rise to it is this path's alone, and the step's may be far lower."]}, "run_times": ["search for the lowest product with the learned potential PET-MAD and D3(BJ), 2 runs (115 to 126 atoms): 738 to 792 s each on 16 vCPUs (AMD EPYC).", "first guesses at the step's saddles with the learned potential PET-MAD and D3(BJ), 2 runs (115 to 126 atoms): 420 to 482 s each on 16 vCPUs (AMD EPYC, Intel Xeon).", "relaxations with a learned potential, and not DFT, 2 runs (104 to 115 atoms): 12 to 39 s each on one shared H100.", "checks of the proposed structures with the learned potential PET-MAD and D3(BJ), 3 runs (115 to 126 atoms): 70 to 196 s each on 8 vCPUs (AMD EPYC).", "r²SCAN+rVV10 relaxation in our DFT code, with the learned potential PET-MAD choosing the steps, 9 runs (104 to 115 atoms): 54 to 142 s each on 16 vCPUs (AMD EPYC, Intel Xeon).", "r²SCAN+rVV10 single point in our DFT code, with a search for lower electronic states, 15 runs (104 to 115 atoms): 51 to 315 s each on 16 vCPUs (AMD EPYC, AMD EPYC 9R45, Intel Xeon).", "r²SCAN+rVV10 relaxation of a molecule in our DFT code, with the learned potential PET-MAD choosing the steps, 3 runs (11 to 21 atoms): 25 to 42 s each on 8 vCPUs (AMD EPYC, Intel Xeon).", "r²SCAN+rVV10 single point of a molecule in our DFT code, with a search for lower electronic states, 3 runs (11 to 21 atoms): 49 to 63 s each on 8 vCPUs (AMD EPYC, Intel Xeon).", "search for the step's paths with the learned potential PET-MAD and D3(BJ) (115 atoms): 2,624 s on 16 vCPUs (Intel Xeon).", "searches for saddles and their ends with a learned potential, and not DFT, 3 runs (115 atoms): 31 to 350 s each on one shared H100.", "turning groups about their bonds, with no energies: 4 s on 4 vCPUs (AMD EPYC).", "r²SCAN+rVV10 search for saddles and their ends in our DFT code, with the learned potential PET-MAD choosing the steps (115 atoms): 2,751 s on 16 vCPUs (Intel Xeon).", "rev-vdW-DF2 single point in our DFT code, with a search for lower electronic states, 2 runs (104 to 115 atoms): 86 to 99 s each on 16 vCPUs (Intel Xeon).", "RPBE single point in our DFT code, with a search for lower electronic states, 2 runs (104 to 115 atoms): 86 to 165 s each on 16 vCPUs (Intel Xeon).", "HSE06-D3(BJ) single point in our DFT code, with a search for lower electronic states, 2 runs (104 to 115 atoms): 238 to 285 s each on 16 vCPUs (AMD EPYC, Intel Xeon).", "ωB97M-V single point in our DFT code, with a search for lower electronic states (104 atoms): 833 s on 16 vCPUs (Intel Xeon).", "rev-vdW-DF2 single point of a molecule in our DFT code, with a search for lower electronic states (11 atoms): 27 s on 8 vCPUs (Intel Xeon).", "RPBE single point of a molecule in our DFT code, with a search for lower electronic states (11 atoms): 15 s on 8 vCPUs (Intel Xeon).", "HSE06-D3(BJ) single point of a molecule in our DFT code, with a search for lower electronic states (11 atoms): 67 s on 8 vCPUs (Intel Xeon).", "rev-vdW-DF2 single points on 4 structures in our DFT code, with a search for lower electronic states (115 atoms): 193 s on 16 vCPUs (AMD EPYC).", "RPBE single points on 4 structures in our DFT code, with a search for lower electronic states (115 atoms): 135 s on 16 vCPUs (AMD EPYC).", "HSE06-D3(BJ) single points on 4 structures in our DFT code, with a search for lower electronic states (115 atoms): 1,070 s on 16 vCPUs (AMD EPYC).", "r²SCAN+rVV10 force constants by finite differences in our DFT code, 5 runs (104 to 115 atoms): 191 to 921 s each on 16 vCPUs (AMD EPYC, AMD EPYC 9R45, Intel Xeon).", "r²SCAN+rVV10 force constants by finite differences in our DFT code (11 atoms): 371 s on 8 vCPUs (Intel Xeon)."]}